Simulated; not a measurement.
{"stack": "amorphous ZrO₂ between Pt(111) electrodes", "model": "The clean cell has 210 atoms and an area of 101 Å², with sides of 10.0 and 10.0 Å. It repeats the electrode and the oxide with no vacuum, so it's a shorted capacitor with two interfaces, whose outer planes of metal are 19.4 Å apart. The electrode is 5 atomic planes of fcc Pt(111). It has r²SCAN's lattice. The oxide has its exact formula, with no further oxygen for the electrode. So thin a glass lies partly in layers along the electrodes. In r²SCAN this glass's bands lie about 0.5 eV higher in its middle than near its faces, which a charged defect feels, and which the given edges average out. The learned potential PET-MAD melted the oxide and cooled it over 19 ps to its bulk's density, with springs that kept the electrode whole and the layers from mixing. r²SCAN took the lowest of 2 such stacks, tried 14 local disturbances on it (none of the last round lowered it by over 0.06 eV), and relaxed its atoms and period. It is one model, and a real interface has many structures. A barrier comes from a straight line through the oxide's inner potentials, extended towards the metal, though in a glass they can bend. ", "method": "Plane-wave PAW DFT, with waves that fade out about a cutoff of 510 eV and end at 561, a shifted 2×2×1 k-mesh and 0.2 eV of Gaussian smearing, extrapolated to none. The meta-GGA r²SCAN relaxed all the atoms. The screened hybrid HSE06, the meta-GGA LAK and the GGA PBEsol are single points on its structures. Each functional's last run had a search for lower electronic states, and a free spin unless a note says otherwise. A hybrid gives the oxide the widest gap of these, and is the least suited to the metal. The edges of amorphous ZrO₂ are the mean highest filled and lowest empty levels of 6 bulk cells of about 110 atoms. They lie in its bands' tails, lack spin–orbit coupling, and in HSE06 scatter by 0.11 and 0.05 eV. Learned potentials quenched those cells, which were picked from more for a low energy and a wide gap, and DFT relaxed them. The edges are lined up by the potential at the oxide's inner atoms, and followed along its slope to 2 Å from the metal's outer plane.", "known_errors": "Against 10 measured barriers for electrons, in stacks with stoichiometric interfaces, HSE06 was 1.34 eV off on average (42% of their size), mostly too low. That failed our check, as it did no better between like cases than predicting no change. Against 8 measured barriers for electrons, in stacks with oxidised interfaces, HSE06 was 0.80 eV off on average (25% of their size), mostly too low. That failed our check, as it did no better between like cases than predicting no change. A defect's shift of the barrier had the measured sign in 9 of 9 cases in HSE06, as a median over sites, though 7 of those medians were under 0.1 eV. No formation energy or size of a shift was checked.", "notes": ["With a free spin HSE06 makes a false magnet of this electrode (0.48 μB on its average atom), so its values here have no spin.", "With a free spin LAK makes a false magnet of this electrode (0.45 μB on its average atom), so its values here have no spin."], "barriers_from_the_fermi_level_eV": {"interface 1": {"electrons": {"HSE06": 2.93, "LAK": 2.4, "r²SCAN": 2.41, "PBEsol": 2.12}, "holes": {"HSE06": 2.14, "LAK": 1.7, "r²SCAN": 1.58, "PBEsol": 1.37}}, "interface 2": {"electrons": {"HSE06": 3.15, "LAK": 2.59, "r²SCAN": 2.6, "PBEsol": 2.27}, "holes": {"HSE06": 1.92, "LAK": 1.5, "r²SCAN": 1.4, "PBEsol": 1.21}}}, "rise_of_an_electron's_energy_towards_interface_2_eV_per_nm": {"HSE06": {"amorphous ZrO₂": 0.14}, "LAK": {"amorphous ZrO₂": 0.13}, "r²SCAN": {"amorphous ZrO₂": 0.12}, "PBEsol": {"amorphous ZrO₂": 0.1}}, "bader_electrons_gained_by_the_electrode_per_nm2_of_interface": {"HSE06": 0.71, "LAK": 0.58, "r²SCAN": 0.68, "PBEsol": 0.69}, "states_at_the_fermi_level_per_eV_and_oxide_atom_by_distance_from_interface_1": {"HSE06": {"3 Å": 0.041, "5 Å": 0.003, "8 Å": 0.0, "10 Å": 0.0, "12 Å": 0.0, "14 Å": 0.005, "17 Å": 0.046}, "LAK": {"3 Å": 0.059, "5 Å": 0.005, "8 Å": 0.0, "10 Å": 0.0, "12 Å": 0.0, "14 Å": 0.008, "17 Å": 0.069}, "r²SCAN": {"3 Å": 0.065, "5 Å": 0.006, "8 Å": 0.0, "10 Å": 0.0, "12 Å": 0.0, "14 Å": 0.009, "17 Å": 0.075}, "PBEsol": {"3 Å": 0.078, "5 Å": 0.008, "8 Å": 0.0, "10 Å": 0.0, "12 Å": 0.0, "14 Å": 0.011, "17 Å": 0.088}}, "bonds_from_the_electrode_to_the_oxide_in_r²SCAN": {"interface 1": {"Pt–O": {"per_nm2": 5.0, "mean_angstrom": 2.1}, "Pt–Zr": {"per_nm2": 6.9, "mean_angstrom": 3.04}}, "interface 2": {"Pt–O": {"per_nm2": 5.9, "mean_angstrom": 2.09}, "Pt–Zr": {"per_nm2": 6.9, "mean_angstrom": 2.94}}}, "structure_in_r²SCAN": {"lattice_angstrom": [[10.048, 0.0, 0.0], [0.386, 10.04, 0.0], [0.525, 0.195, 28.559]], "atoms_angstrom": ["Pt -12.23 -6.83 0.05", "Pt -11.47 -4.21 0.14", "Pt -10.68 -1.51 -0.02", "Pt -9.93 1.19 -0.01", "Pt -9.59 -6.20 0.02", "Pt -8.78 -3.60 -0.10", "Pt -7.91 -0.83 -0.09", "Pt -7.23 1.91 -0.09", "Pt -6.85 -5.50 0.07", "Pt -6.05 -2.85 0.03", "Pt -5.27 -0.14 0.11", "Pt -4.52 2.55 0.05", "Pt -4.16 -4.80 0.03", "Pt -3.39 -2.14 0.23", "Pt -2.62 0.53 -0.04", "Pt -11.82 -2.61 2.41", "Pt -11.05 0.05 2.27", "Pt -10.31 2.73 2.35", "Pt -9.89 -4.61 2.39", "Pt -9.12 -1.94 2.19", "Pt -8.35 0.71 2.23", "Pt -8.01 -6.62 2.34", "Pt -7.23 -3.94 2.32", "Pt -6.42 -1.26 2.35", "Pt -5.71 1.45 2.30", "Pt -5.28 -5.92 2.34", "Pt -4.52 -3.27 2.42", "Pt -3.70 -0.53 2.38", "Pt -2.96 2.10 2.33", "Pt -2.59 -5.27 2.40", "Pt -11.47 1.62 4.59", "Pt -11.06 -5.71 4.61", "Pt -10.28 -3.02 4.67", "Pt -9.52 -0.39 4.58", "Pt -8.77 2.28 4.55", "Pt -8.37 -5.05 4.65", "Pt -7.62 -2.37 4.55", "Pt -6.84 0.29 4.59", "Pt -6.06 2.99 4.57", "Pt -5.67 -4.37 4.61", "Pt -4.87 -1.69 4.61", "Pt -4.12 0.99 4.58", "Pt -3.73 -6.39 4.61", "Pt -2.92 -3.70 4.68", "Pt -2.15 -1.02 4.62", "Pt -12.23 -6.84 6.85", "Pt -11.43 -4.18 6.98", "Pt -10.75 -1.49 7.02", "Pt -9.91 1.18 6.85", "Pt -9.51 -6.18 6.85", "Pt -8.75 -3.47 6.92", "Pt -8.05 -0.82 6.90", "Pt -7.24 1.84 6.81", "Pt -6.81 -5.48 6.88", "Pt -6.06 -2.78 6.80", "Pt -5.27 -0.11 6.80", "Pt -4.51 2.54 6.82", "Pt -4.11 -4.84 6.86", "Pt -3.33 -2.13 6.87", "Pt -2.55 0.55 6.90", "Pt -11.96 -2.67 9.31", "Pt -11.10 0.14 9.26", "Pt -10.32 2.76 9.12", "Pt -9.90 -4.66 9.19", "Pt -9.19 -1.89 9.25", "Pt -8.36 0.80 9.28", "Pt -7.95 -6.67 9.16", "Pt -7.16 -3.87 9.14", "Pt -6.44 -1.18 9.09", "Pt -5.67 1.43 9.13", "Pt -5.27 -5.98 9.18", "Pt -4.51 -3.26 9.09", "Pt -3.77 -0.57 9.15", "Pt -3.01 2.09 9.23", "Pt -2.62 -5.36 9.20", "Zr 12.96 4.56 11.69", "O 8.99 8.67 17.54", "Zr 13.25 11.87 18.62", "O 20.62 -2.11 11.26", "O 3.58 6.55 11.24", "Zr 19.47 7.31 22.44", "O 27.13 -2.71 15.83", "Zr 14.97 10.04 16.50", "Zr 14.59 4.13 17.05", "O 21.08 -0.31 12.99", "O 14.41 5.89 18.28", "Zr 21.27 6.27 14.88", "O 19.09 6.25 24.55", "O 18.16 11.19 16.86", "Zr 11.62 11.49 12.08", "Zr 19.47 14.37 23.79", "O 20.35 10.34 16.01", "O 14.53 3.33 15.05", "O 18.21 5.58 22.18", "O 6.02 6.81 24.09", "O 20.67 5.49 22.71", "Zr 14.88 11.80 21.69", "Zr 19.03 17.05 26.27", "O 12.16 6.32 26.39", "O 15.97 5.97 20.32", "O 8.20 8.93 23.03", "Zr 15.73 7.65 19.05", "O 14.96 4.68 12.28", "Zr 21.05 4.12 21.05", "O 13.03 10.19 17.09", "O 11.15 8.68 18.79", "O 26.37 -3.99 13.47", "O 19.86 2.63 17.43", "O 24.75 -2.04 12.89", "O 15.11 -0.68 24.60", "O 15.97 -0.58 14.93", "O 16.44 10.67 22.68", "O 36.41 11.20 20.26", "O 12.62 5.51 16.31", "O 22.56 5.48 21.01", "O 10.15 13.10 22.33", "O 11.47 7.94 16.14", "O 21.63 11.75 14.41", "O 20.36 -6.00 15.34", "Zr 19.70 0.44 18.10", "O 18.51 10.88 26.49", "Zr 19.24 8.62 12.24", "O 11.34 13.37 24.84", "Zr 17.29 -4.61 16.61", "O 21.91 10.57 25.13", "Zr 25.12 0.19 13.04", "O 7.32 8.49 25.85", "O 22.22 13.57 19.21", "O 17.54 3.81 12.33", "O 13.43 1.35 23.51", "O 17.89 -9.40 19.50", "Zr 19.38 2.37 15.45", "O 15.71 -1.50 20.91", "O 17.34 14.07 24.02", "O 3.60 7.54 24.53", "O 19.79 5.94 13.52", "Zr 17.14 12.00 18.58", "O 13.77 8.17 19.29", "O 7.84 3.86 15.17", "O 24.46 7.93 16.28", "O 12.43 5.04 13.61", "O 8.14 6.95 11.40", "O 13.75 9.18 26.47", "O 13.42 0.75 20.32", "Zr 22.24 9.34 20.52", "Zr 7.81 1.74 12.23", "O 18.37 1.23 14.05", "O 19.01 1.27 24.21", "O 4.74 4.55 25.55", "O 21.49 17.91 23.87", "O 15.68 5.43 15.70", "Zr 15.17 5.02 23.54", "Zr 3.79 0.91 25.38", "Zr 12.63 4.42 25.68", "O 23.63 0.27 14.60", "O 17.92 13.26 19.94", "O 13.79 18.73 22.14", "O 22.13 -2.34 13.92", "O 15.38 13.78 21.87", "O 14.36 3.31 19.19", "O 15.29 11.78 17.44", "Zr 12.51 3.26 14.66", "O 16.28 12.05 13.08", "O 8.28 -2.08 20.54", "Zr 22.46 -2.64 17.63", "O 15.81 1.74 25.36", "Zr 17.75 5.07 20.27", "Zr 25.43 7.63 25.83", "Zr 6.93 13.62 26.01", "Zr 24.30 4.98 20.28", "O 17.62 6.39 18.48", "Zr 12.44 6.74 22.71", "O 16.55 3.89 17.57", "O 17.27 15.87 26.53", "O 19.70 5.17 19.73", "O 16.22 9.20 17.90", "O 3.35 0.07 11.87", "O 19.67 5.82 16.83", "Zr 21.67 -0.41 15.03", "O 11.49 20.34 21.92", "O 11.51 6.18 18.51", "O 13.21 2.53 26.42", "Zr 12.44 -1.71 12.07", "O 12.68 3.05 16.85", "O 19.33 8.51 14.18", "Zr 15.81 6.44 11.73", "O 20.18 8.39 26.50", "Zr 15.74 7.34 14.86", "Zr 16.55 14.05 13.93", "Zr 11.95 8.40 25.53", "O 22.76 12.78 21.78", "Zr 17.98 -0.72 15.76", "Zr 11.20 1.65 23.13", "O 9.78 2.85 12.19", "Zr 11.06 4.37 17.51", "O -1.44 3.58 25.84", "Zr 19.20 4.97 11.98", "O 6.91 -0.30 12.20", "O 11.03 5.11 11.17", "O 23.09 4.96 23.82", "O 11.12 7.64 21.29", "O 22.81 2.73 12.57", "O 9.26 0.42 11.32", "O 14.10 -3.63 22.19", "Zr 7.52 10.25 24.61", "Zr 15.22 8.29 22.77", "O 21.59 11.04 19.31", "Zr 17.28 -0.20 21.10", "Zr 19.74 7.18 18.79", "Zr 20.24 11.85 25.96"]}, "run_times": ["relaxation with r²SCAN (210 atoms): 99 s on 16 vCPUs (AMD EPYC).", "single point with r²SCAN (210 atoms): 538 s on 32 vCPUs (AMD EPYC).", "single point with HSE06, 2 runs (210 atoms): 63 to 302 s each on one H200.", "single point with LAK (210 atoms): 1,994 s on 32 vCPUs (AMD EPYC).", "single point with LAK (210 atoms): 333 s on 16 vCPUs (AMD EPYC).", "single point with PBEsol (210 atoms): 248 s on 32 vCPUs (AMD EPYC)."]}